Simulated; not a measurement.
{"formula": "Hf3AuCN", "space_group": "P-3m1", "property": "optical response and colour of a metal", "method": {"name": "r²SCAN", "program": "dft", "known_error": "In our tests on 21 metals, its reflectance near 633 nm missed the measured one by 4 percentage points in the median, but by 19 to 28 in copper, TiN and AuAl₂, and in an earlier test by 38 in VN."}, "notes": ["The spectrum is that of independent particles, without local fields or spin–orbit coupling. The free electrons' damping isn't calculated, but taken as 0.1 eV. The transitions between bands are smeared by 0.1 eV, and their lifetimes, which would smooth peaks and dips, are left out.", "A reflectance is a flat surface's at normal incidence, and the colour is that of its mirror reflection in daylight. They and ε are means over polarisations. The film is free-standing and has that mean ε, and the sunlight is AM1.5G. The sphere is far smaller than the wavelength, and a value for a range is a mean over photon energy.", "The lowest plasmon is taken as the first energy at which ε₁ rises through zero with an ε₂ under 2, or under 5 if that zero is sharp. The strongest peak of energy loss can lie far higher. Over 8 eV ε₁ often grazes zero, so the plasmon can be many eV wide, and another zero could have counted. Its energy hasn't been tested against measurement."], "values": {"unscreened_plasma_energy_of_free_electrons_eV": 3.22, "least_unscreened_plasma_energy_over_polarisations_eV": 2.18, "polarisation_of_plasmon_and_onset": "across c", "lowest_plasmon_eV": 15.42, "interband_onset_eV": null, "reflectance_percent": {"450 nm": 42, "550 nm": 53, "633 nm": 57, "650 nm": 58}, "permittivity_at_633_nm": {"ε1": -5.0, "ε2": 16}, "interband_ε2": {"0.5 eV": 86, "0.75 eV": 54, "1 eV": 35, "1.25 eV": 26, "1.5 eV": 25, "2 eV": 16, "3 eV": 8.7, "5 eV": 7.5}, "plasmonic_quality_−ε1/ε2_at_633_nm": 0.3, "colour_CIELAB": {"L*": 78, "a*": -1, "b*": 10, "C*": 10}, "sunlight_absorbed_by_an_opaque_piece_percent": 42, "daylight_through_a_10_nm_film_percent": 31, "width_of_hyperbolic_range_eV": 0.0, "absorption_of_a_small_sphere_in_water_um2_per_um3": {"400 to 700 nm": 22, "700 to 1350 nm": 5.3}, "mean_interband_ε2_from_800_to_2500_nm": 41}, "structure": {"cell": {"a": 3.271, "c": 19.113}, "sites": [["Hf", "1a", 0, 0, 0], ["Hf", "1b", 0, 0, 0.5], ["Hf", "2d", "1/3", "2/3", 0.133], ["Hf", "2d", "1/3", "2/3", 0.3643], ["Au", "2c", 0, 0, 0.2462], ["C", "2d", "1/3", "2/3", 0.5725], ["N", "2d", "1/3", "2/3", 0.9323]], "relaxed_in": "r²SCAN", "starting_structure": "a calculated one from the Open Quantum Materials Database"}, "ground_state": {"method": "r²SCAN", "program": "dft", "energy_above_hull_meV_per_atom": 85, "magnetic_order": "none"}, "notes_on_the_results": {"notes": ["The free electrons' plasma energy is 3.22 eV (3.6 across c and 2.2 along c). The plasmon is given for light polarised across c, where the crystal conducts best. That polarisation's ε₁ first rises through zero at 2.91 eV, but with an ε₂ of 7.8 that is too damped to count as a plasmon. The lowest zero that is sharp, or has little loss, is the plasmon at 15.42 eV.", "Up to 8 eV, the mean ε₂ of the transitions between bands has local peaks of 8.8 at 4.9 eV and 7.9 at 6.2 eV. For light polarised across c, the ε₂ of the transitions between bands is already over 1 at 0.3 eV, the lowest energy that is looked at, so no onset is given. A clear window, in which it stays under 1 just above the plasmon, is looked for only where the plasmon lies under 5 eV.", "Between 0.5 and 5 eV, a small sphere of it in water absorbs with its most prominent peak at 3.95 eV, where its cross-section for each volume is 41 μm² per μm³ and ε is 0.62 + 5.2i for the polarisation that absorbs most. The sphere's plasmon needs ε₁ near −3.5 and a small ε₂.", "From 0.3 eV, the lowest energy that is looked at, to 0.82 eV, ε₁ is negative for one polarisation and positive for another, and that is the widest of several such stretches. But to count as hyperbolic it has to be larger in size than ε₂ in both, and no such range is 0.05 eV wide. Within that stretch it comes nearest at 0.53 eV, where ε is −45 + 94i across c and 19 + 68i along c."]}, "run_times": {"this_property": ["r²SCAN single point with independent-particle optics (12 atoms, 441 k-points, 193 bands, k·p interpolation between the k-points): 3.1 min on 4 vCPUs (Intel Xeon)."]}}